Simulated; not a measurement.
{"formula": "AgZn2Al", "space_group": "Pmmm", "property": "optical response and colour of a metal", "method": {"name": "r²SCAN", "program": "dft", "known_error": "In our tests on 21 metals, its reflectance near 633 nm missed the measured one by 4 percentage points in the median, but by 19 to 28 in copper, TiN and AuAl₂, and in an earlier test by 38 in VN."}, "notes": ["The spectrum is that of independent particles, without local fields or spin–orbit coupling. The free electrons' damping isn't calculated, but taken as 0.1 eV. The transitions between bands are smeared by 0.1 eV, and their lifetimes, which would smooth peaks and dips, are left out.", "A reflectance is a flat surface's at normal incidence, and the colour is that of its mirror reflection in daylight. They and ε are means over polarisations. The film is free-standing and has that mean ε, and the sunlight is AM1.5G. The sphere is far smaller than the wavelength, and a value for a range is a mean over photon energy. The dip is the lowest clear local minimum from 390 to 750 nm, and its place is only rough.", "r²SCAN puts the filled d bands of Ag too high, so any transitions from them begin too low, in a true metal by some tenths of an eV.", "The lowest plasmon is taken as the first energy at which ε₁ rises through zero with an ε₂ under 2, or under 5 if that zero is sharp. The strongest peak of energy loss can lie far higher. Over 8 eV ε₁ often grazes zero, so the plasmon can be many eV wide, and another zero could have counted. Its energy hasn't been tested against measurement."], "values": {"unscreened_plasma_energy_of_free_electrons_eV": 7.69, "least_unscreened_plasma_energy_over_polarisations_eV": 6.68, "polarisation_of_plasmon_and_onset": "along b", "lowest_plasmon_eV": 12.16, "interband_onset_eV": null, "reflectance_percent": {"450 nm": 71, "550 nm": 80, "633 nm": 80, "650 nm": 80}, "permittivity_at_633_nm": {"ε1": -27, "ε2": 25}, "dip_in_reflectance": {"wavelength_nm": 440, "reflectance_percent": 71}, "interband_ε2": {"0.5 eV": 88, "0.75 eV": 63, "1 eV": 67, "1.25 eV": 50, "1.5 eV": 40, "2 eV": 24, "3 eV": 14, "5 eV": 2.8}, "plasmonic_quality_−ε1/ε2_at_633_nm": 1.1, "colour_CIELAB": {"L*": 92, "a*": -2, "b*": 6, "C*": 6}, "sunlight_absorbed_by_an_opaque_piece_percent": 20, "daylight_through_a_10_nm_film_percent": 16, "width_of_hyperbolic_range_eV": 0.0, "absorption_of_a_small_sphere_in_water_um2_per_um3": {"400 to 700 nm": 8.8, "700 to 1350 nm": 1.9}, "mean_interband_ε2_from_800_to_2500_nm": 60}, "structure": {"cell": {"a": 2.97, "b": 3.855, "c": 5.365}, "sites": [["Ag", "1a", 0, 0, 0], ["Zn", "2t", 0.5, 0.5, 0.2553], ["Al", "1c", 0, 0, 0.5]], "relaxed_in": "r²SCAN", "starting_structure": "a calculated one from the Alexandria database"}, "ground_state": {"method": "r²SCAN", "program": "dft", "energy_above_hull_meV_per_atom": 38, "magnetic_order": "none"}, "notes_on_the_results": {"notes": ["The free electrons' plasma energy is 7.69 eV (8.0 along a, 8.3 along b and 6.7 along c). The plasmon is given for light polarised along b, where the crystal conducts best. With the transitions between bands, the lowest plasmon lies at 12.16 eV, where that polarisation's ε₁ rises through zero and ε₂, with the free electrons' part, is 1.1.", "For light polarised along b, the ε₂ of the transitions between bands is already over 1 at 0.3 eV, the lowest energy that is looked at, so no onset is given. A clear window, in which it stays under 1 just above the plasmon, is looked for only where the plasmon lies under 5 eV.", "At 633 nm, by axis, ε is −36 + 16i along a, −30 + 21i along b and −16 + 39i along c. Depending on the polarisation, it reflects 88% along a, 82% along b and 71% along c, a contrast of 17 points.", "The absorption of a small sphere of it in water has no strong, clear peak between 0.5 and 5 eV, but rises to 128 μm² per μm³ by 5 eV. The sphere's plasmon needs ε₁ near −3.5 and a small ε₂.", "From 0.98 eV to 1.16 eV, ε₁ is negative for one polarisation and positive for another. But to count as hyperbolic it has to be larger in size than ε₂ in both, and no such range is 0.05 eV wide. Within that stretch it comes nearest at 1.04 eV, where ε is −64 + 108i along a, −71 + 66i along b and 4.2 + 45i along c."]}, "run_times": {"this_property": ["r²SCAN single point with independent-particle optics (4 atoms, 924 k-points, 462-point k-mesh for the optics, 45 bands, k·p interpolation between the k-points): 60 s on 4 vCPUs (Intel Xeon)."]}}